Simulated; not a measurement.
{"formula": "CaGdNi2Al4", "space_group": "Amm2", "property": "relaxed structure and formation energy", "method": {"name": "r²SCAN", "program": "dft", "known_error": "On alloys and other crystals with few anions or none in our tests, it missed measured formation enthalpies by 0.05 eV per atom and volumes by 1.5% on average. Its competing phases and elements may have used any of our builds. Put on one zero, their energies agreed within 0.13 meV per atom in nine of ten, but about one magnetic run in fifty ended in another state."}, "notes": ["A learned potential took the relaxation's first steps, and DFT finished it. No distortion of lower symmetry was looked for, except any that an order of spins or orbitals brings, so the crystal may be unstable against one.", "The hull is built from a list of measured and predicted phases of these elements, in the same method. Most of those were relaxed by a learned potential and then loosely by DFT, which in a few left the potential's cell as it was.", "In our tests the cohesive energies of 22 transition metals missed by 0.4 eV per atom on average, and a compound carries its elements' errors in proportion.", "The states at the Fermi level are averaged over about 0.1 eV.", "A label such as Ni1 counts that element's sites, in the structure's order.", "Our list of phases has no other structure of this formula, so none was compared.", "r²SCAN can choose the wrong magnetic order in a metal."], "values": {"formation_energy_eV_per_atom": -0.564, "energy_above_hull_meV_per_atom": 5, "cohesive_energy_eV_per_atom": 4.29, "band_gap_eV": 0.0, "states_at_fermi_level_per_eV_per_atom": 0.48, "unenhanced_sommerfeld_coefficient_mJ_per_K2_per_mol_of_atoms": 1.14, "density_g_per_cm3": 4.81, "volume_Å3_per_atom": 18.25, "magnetic_order": "ferromagnetic", "kind_of_order_is_decided_in_this_method": true, "net_moment_μB_per_formula_unit": 7.61, "dimensions_of_bonding": 3, "is_polar": true, "nearest_neighbours_Å": {"Ni–Al": 2.44, "Ca–Ni": 2.81, "Gd–Ni": 2.83}, "neighbours": {"Ca": "3 Ni (1 at 2.81 and 2 at 3.12 Å), 10 Al (4 at 3.17, 2 at 3.18 and 4 at 3.35 Å) and 2 Gd at 3.66 Å", "Gd": "3 Ni (1 at 2.83 and 2 at 3.11 Å), 10 Al (4 at 3.17, 2 at 3.19 and 4 at 3.34 Å) and 2 Ca at 3.66 Å", "Ni1": "6 Al (2 at 2.45 and 4 at 2.48 Å) and 3 Ca (1 at 2.81 and 2 at 3.12 Å)", "Ni2": "6 Al (2 at 2.44 and 4 at 2.48 Å) and 3 Gd (1 at 2.83 and 2 at 3.11 Å)", "Al1": "3 Ni (1 at 2.44 and 2 at 2.48 Å), 3 Al (1 at 2.69 and 2 at 2.76 Å), 2 Gd at 3.17 Å and 3 Ca (1 at 3.18 and 2 at 3.35 Å)", "Al2": "3 Ni (1 at 2.45 and 2 at 2.48 Å), 3 Al (1 at 2.68 and 2 at 2.76 Å), 2 Ca at 3.17 Å and 3 Gd (1 at 3.19 and 2 at 3.34 Å)"}, "lowest_mixture_of_other_formulas": [{"formula": "GdNi2Al3", "space_group": "P6/mmm", "share_of_atoms": 0.542, "formation_energy_eV_per_atom": -0.657, "structure_is_from": "the Materials Project"}, {"formula": "CaNiAl2", "space_group": "Cmcm", "share_of_atoms": 0.278, "formation_energy_eV_per_atom": -0.5, "structure_is_by_analogy": true}, {"formula": "GdAl2", "space_group": "Fd-3m", "share_of_atoms": 0.104, "formation_energy_eV_per_atom": -0.568, "structure_is_from": "the Materials Project"}, {"formula": "Ca8Al3", "space_group": "P-1", "share_of_atoms": 0.076, "formation_energy_eV_per_atom": -0.185, "structure_is_from": "the Materials Project"}], "energy_above_that_mixture_meV_per_atom": 5}, "structure": {"cell": {"a": 6.959, "b": 4.041, "c": 10.384}, "sites": [["Ca", "2a", 0, 0, 0], ["Gd", "2b", 0.5, 0, 0.1081], ["Ni", "2a", 0, 0, 0.271], ["Ni", "2b", 0.5, 0, 0.8359], ["Al", "4c", 0.1932, 0, 0.7224], ["Al", "4c", 0.3076, 0, 0.3866]], "relaxed_in": "r²SCAN", "before_relaxation": {"source": "a calculated one from the Open Quantum Materials Database", "space_group": "Amm2", "cell": {"a": 7.007, "b": 4.055, "c": 10.327}, "sites": [["Ca", "2a", 0, 0, 0], ["Gd", "2b", 0.5, 0, 0.1112], ["Ni", "2a", 0, 0, 0.2725], ["Ni", "2b", 0.5, 0, 0.8373], ["Al", "4c", 0.1943, 0, 0.7201], ["Al", "4c", 0.3069, 0, 0.3926]]}}, "notes_on_the_results": {"notes": ["The formation energy is relative to fcc Ca, ferromagnetic hcp Gd, ferromagnetic fcc Ni and fcc Al.", "The relaxed crystal is itself among the listed phases, one from OQMD."]}, "run_times": {"relaxation_and_ground_state": ["The learned potential PET-OMat, first guess at the structure, which DFT may not use (8 atoms): 7 s on 4 vCPUs (AMD EPYC).", "r²SCAN single point, 4 runs (8 atoms, spin-polarised): from 8 s (72 k-points) to 17 s (384 k-points, light settings) on 4 vCPUs (AMD EPYC), summing to 56 s.", "r²SCAN single point, 10 runs (spin-polarised): from 11 s (16 atoms, 144 k-points, light settings) to 3.5 min (32 atoms, 192 k-points) on 16 vCPUs, summing to 6.7 min.", "r²SCAN relaxation, 3 runs (spin-polarised): from 22 s (8 atoms, 300 k-points, 6 steps) to 81 s (16 atoms, 384 k-points, 4 steps) on 16 vCPUs (Intel Xeon), summing to 2.5 min.", "r²SCAN single point with band energies (8 atoms, 768 k-points, bands at 286 k-points, spin-polarised): 43 s on 16 vCPUs (Intel Xeon).", "Together these used 2.7 vCPU-hours."]}}